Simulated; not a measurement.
{"formula": "Na2SnHBr5", "space_group": "Cmc2_1", "property": "orbital make-up of the electronic states", "method": {"name": "r²SCAN+rVV10, with Löwdin's projections of the states", "program": "our DFT code", "known_error": "In our tests on 61 crystals, our DFT code and VASP agreed within 0.05 eV on a centre and 1 point on a share nine times in ten, but another choice of orbitals often changes a share by 10 to 60% of itself, and typically moves a centre by 0.1 eV, or by 0.3 for an early metal's d and 0.7 for a metal's p."}, "notes": ["Our DFT code projects the states on free atoms' orbitals, made orthogonal by Löwdin's method, and our own script averages over energy, so counts and shares are approximate.", "A shell's centre is the mean energy of the middle 80% of its filled states, over all its element's atoms, and its marks are the means around their 10% and 90% points. Its count includes its share of the bonds, so a formally empty shell has one too.", "Energies are from the valence-band top, and states are counted down to −12 eV, or −17 for Sn 5s, Sn 5p and Br 4p. A shell may have gaps between its marks, so its centre is a mean and needn't be a level. Weight in a distant band can pull a mark far out, and the centre too.", "The shares of the highest filled and the lowest empty state are means over any states that are degenerate with them. Those within 0.3 eV can differ, since a flatter band nearby can outweigh that state.", "The rest of the states lies in shells that aren't named, such as most elements' outer s, or in no orbital, as between the atoms. Most metals' empty p shells aren't projected on, so their neighbours' counts and shares take in part of that weight.", "These states are calculated without spin–orbit coupling, which would split Br 4p and Sn 5p.", "The remaining notes are on the crystal's structure and ground state.", "The gap of a halide in r²SCAN+rVV10 is typically 25 to 35% too narrow, by our tests."], "caution": "The crystal's structure or ground state is in some doubt; see the notes after the results.", "values": {"filled_shells": {"Sn 5s": {"electrons_per_atom": 2.0, "centre_eV": -4.97, "lower_mark_eV": -7.2, "upper_mark_eV": -0.3}, "Sn 5p": {"electrons_per_atom": 1.5, "centre_eV": null, "lower_mark_eV": null, "upper_mark_eV": -2.3}, "H 1s": {"electrons_per_atom": 0.6, "centre_eV": -6.2, "lower_mark_eV": -6.3, "upper_mark_eV": -5.5}, "Br 4p": {"electrons_per_atom": 5.5, "centre_eV": -2.45, "lower_mark_eV": -4.5, "upper_mark_eV": -1.2}}, "shares_within_0.3_eV_of_the_valence_band_top_percent": {"Br 4p": 69, "Sn 5s": 27, "Sn 5p": 2, "the rest": 2}, "shares_within_0.3_eV_of_the_conduction_band_bottom_percent": {"Sn 5p": 69, "Br 4p": 12, "the rest": 19}, "shares_of_the_highest_filled_state_percent": {"Br 4p": 71, "Sn 5s": 27, "Sn 5p": 1, "the rest": 1}, "shares_of_the_lowest_empty_state_percent": {"Sn 5p": 72, "Br 4p": 10, "the rest": 18}}, "structure": {"cell": {"a": 4.15, "b": 18.629, "c": 12.51}, "sites": [["Na", "4a", 0, 0.1461, 0], ["Na", "4a", 0, 0.121, 0.3251], ["Sn", "4a", 0, 0.1747, 0.6679], ["H", "4a", 0, 0.4877, 0.0452], ["Br", "4a", 0, 0.0278, 0.6868], ["Br", "4a", 0, 0.3055, 0.3351], ["Br", "4a", 0, 0.3466, 0.6655], ["Br", "4a", 0, 0.3201, 0.9938], ["Br", "4a", 0, 0.488, 0.4355]], "relaxed_in": "r²SCAN+rVV10", "starting_structure": "a calculated one from the Alexandria database"}, "ground_state": {"method": "r²SCAN+rVV10", "program": "our DFT code", "energy_above_hull_meV_per_atom": 75, "magnetic_order": "none"}, "notes_on_the_results": {"notes": ["Part of Sn 5p lies far down, among the s bands, which pull its lower mark down to −14.4 eV, and can pull its centre too, which comes out at −4.38 eV, so neither is given as a value.", "The remaining notes are on the crystal's structure and ground state.", "The crystal's relaxation moved far from the starting structure.", "The crystal's strongest bonds, judged by their lengths, formed layers before its relaxation, and now form a three-dimensional network."]}, "run_times": {"this_property": ["Our DFT code, r²SCAN+rVV10 single point with density of states (18 atoms, 108 k-points, 980-point k-mesh for the density of states): 99 s on 16 vCPUs (Intel Xeon)."]}}